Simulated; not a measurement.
{"formula": "BaMg2InGa", "space_group": "I4mm", "property": "Bader charges", "method": {"name": "r²SCAN, with Bader's analysis of the density", "program": "our DFT code", "known_error": "In our tests on over 100 crystals, our DFT code's and VASP's mean charges of an element differed by 0.01 e in the median, and by about 0.3 e at most, in perchlorates, where our DFT code's match a calculation with all the electrons."}, "notes": ["A Bader charge is not an oxidation state: in a salt it's usually smaller, and in an alloy it also counts how the atoms share the space.", "Our own script averages the atoms' charges, and gives any maximum of the density on a bond between two like atoms of a non-metal or metalloid to those atoms.", "Electrons between the atoms, as in an electride, count as an atom's unless the density has a maximum there."], "values": {"mean_charges_e": {"Ba": 1.2, "Mg": 1.3, "In": -1.78, "Ga": -2.01}, "mean_basin_volumes_Å3": {"Ba": 29.7, "Mg": 10.2, "In": 46.5, "Ga": 42.5}}, "structure": {"cell": {"a": 4.798, "c": 12.089}, "sites": [["Ba", "2a", 0, 0, 0], ["Mg", "4b", 0, 0.5, 0.2392], ["In", "2a", 0, 0, 0.387], ["Ga", "2a", 0, 0, 0.6139]], "relaxed_in": "r²SCAN", "starting_structure": "a calculated one from the Open Quantum Materials Database"}, "ground_state": {"method": "r²SCAN", "program": "our DFT code", "energy_above_hull_meV_per_atom": 3, "magnetic_order": "none"}, "run_times": {"this_property": ["Our DFT code, r²SCAN single point with Bader charges (5 atoms, 800 k-points): 18 s on 4 vCPUs (AMD EPYC)."]}}